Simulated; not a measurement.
{"series": "Loss of allyl from M(allyl) as a radical, in the gas", "what_changes": "the central atom, M", "about": "These values are gathered from the members' own records, and the series may have further members that aren't given here. A pair of members is compared in the methods that have both. The methods disagree on it if two put it in opposite orders, each by more than any stated margin, and it's otherwise too close to tell if one is within that margin. Signs are counted likewise. A percentage is null where the mean size is within the margin. Agreement between methods doesn't show that they're right.", "quantities": [{"quantity": "the reaction's enthalpy at 298 K, in kJ/mol", "methods_and_checks": [{"for": ["Li(allyl)", "Ga(allyl)", "In(allyl)"], "about": "Single points, in Gaussian bases, on PBE0-D3(BJ) structures, with shared vibrational and spin–orbit terms. CCSD(T) is in a triple-zeta basis, with MP2's correction to quadruple zeta. A member may never have been made. The check that follows covers only the members that are marked as within it. On 36 measured main-group bond enthalpies (nearly all to H, halogens or alkyls, and none of them to Ga or In), ωB97M-V is off by a mean of 10 kJ/mol (3.1%), and passes the marks that were set beforehand."}, {"for": ["Cu(allyl)", "Ag(allyl)"], "about": "Single points, in Gaussian bases, on PBE0-D3(BJ) structures, with shared vibrational and spin–orbit terms. CCSD(T) is in a triple-zeta basis, with MP2's correction to quadruple zeta. A member may never have been made. The check that follows covers only the members that are marked as within it. On 30 measured transition metals' bond enthalpies (nearly all to F, Cl or methyl, and none of them to Zr or Hf), ωB97M-V is off by a mean of 18 kJ/mol (4.8%), and passes the marks that were set beforehand."}], "members": [{"member": "Li(allyl)", "note": "The DFT code warned of allyl in CCSD(T) (reference not lowest), so that method's value is less sure.", "ωB97M-V": 219.3, "PBE0-D3(BJ)": 199.9, "r²SCAN-D4": 195.6, "ωB97M(2)": 210.9, "CCSD(T)": 209.4}, {"member": "Cu(allyl)", "note": "The DFT code warned of Cu in CCSD(T) (reference not lowest), so that method's value is less sure. The DFT code warned of allyl in CCSD(T) (reference not lowest), so that method's value is less sure.", "ωB97M-V": 176.9, "PBE0-D3(BJ)": 164.8, "r²SCAN-D4": 178.1, "ωB97M(2)": 186.8, "CCSD(T)": 189.8}, {"member": "Ag(allyl)", "note": "The DFT code warned of allyl in CCSD(T) (reference not lowest), so that method's value is less sure.", "ωB97M-V": 124.0, "PBE0-D3(BJ)": 114.2, "r²SCAN-D4": 115.7, "ωB97M(2)": 125.3, "CCSD(T)": 129.9}, {"member": "Ga(allyl)", "note": "The DFT code warned of allyl in CCSD(T) (reference not lowest), so that method's value is less sure.", "ωB97M-V": 219.1, "PBE0-D3(BJ)": 218.0, "r²SCAN-D4": 214.6, "ωB97M(2)": 227.0, "CCSD(T)": 220.7}, {"member": "In(allyl)", "note": "In has a degenerate ground state, whose spin–orbit lowering (about 19 kJ/mol to first order) is treated only roughly, and may be missed in part or wholly. Every method shares that error. The DFT code warned of allyl in CCSD(T) (reference not lowest), so that method's value is less sure.", "ωB97M-V": 181.3, "PBE0-D3(BJ)": 178.7, "r²SCAN-D4": 175.0, "ωB97M(2)": 188.8, "CCSD(T)": 183.2}], "agreement": {"margin": 4.0, "all methods": {"on_each_member's_sign": {"agree": 5, "disagree": 0}, "on_each_pair's_order": {"agree": 8, "disagree": 1, "too_close_to_tell": 1}}, "PBE0-D3(BJ) against ωB97M-V": {"on_each_member's_sign": {"agree": 5, "disagree": 0}, "on_each_pair's_order": {"agree": 9, "disagree": 0, "too_close_to_tell": 1}, "mean_difference": -9.0, "mean_absolute_difference_as_percent_of_the_mean_size": 4.9, "mean_absolute_difference_in_changes_between_members_as_percent_of_their_mean_size": 19.8}, "r²SCAN-D4 against ωB97M-V": {"on_each_member's_sign": {"agree": 5, "disagree": 0}, "on_each_pair's_order": {"agree": 8, "disagree": 0, "too_close_to_tell": 2}, "mean_difference": -8.32, "mean_absolute_difference_as_percent_of_the_mean_size": 4.8, "mean_absolute_difference_in_changes_between_members_as_percent_of_their_mean_size": 23.0}, "ωB97M(2) against ωB97M-V": {"on_each_member's_sign": {"agree": 5, "disagree": 0}, "on_each_pair's_order": {"agree": 8, "disagree": 0, "too_close_to_tell": 2}, "mean_difference": 3.64, "mean_absolute_difference_as_percent_of_the_mean_size": 3.8, "mean_absolute_difference_in_changes_between_members_as_percent_of_their_mean_size": 18.6}, "CCSD(T) against ωB97M-V": {"on_each_member's_sign": {"agree": 5, "disagree": 0}, "on_each_pair's_order": {"agree": 8, "disagree": 1, "too_close_to_tell": 1}, "mean_difference": 2.48, "mean_absolute_difference_as_percent_of_the_mean_size": 3.5, "mean_absolute_difference_in_changes_between_members_as_percent_of_their_mean_size": 21.4}}}]}